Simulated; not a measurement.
{"material": "amorphous Ti₆₇N₁₇Zn₁₆", "family": "amorphous metals", "design": {"base": "Ti", "second": "N", "second_percent": 17, "third": "Zn", "third_percent": 16, "fourth": null, "fourth_percent": 0}, "nominal_atomic_percent": {"N": 17.0, "Ti": 67.0, "Zn": 16.0}, "method": "One cell of this glass, which learned potentials quenched from the melt and DFT then relaxed. One cell's values scatter about the glass's. Where there is nitrogen, springs keep its atoms from pairing while a cell is hot, so a real melt might lose that nitrogen as gas. So fast a quench leaves more disorder than a real glass has, and the composition may really crystallise or unmix. VASP then calculated the cells in r²SCAN at one k-point, without spin. A cell counts as relaxed if no force is over 0.15 eV/Å. For the moduli, our DFT code relaxed the atoms of this cell further, to a tolerance of 0.01 eV/Å, in r²SCAN at one k-point, at VASP's volume and with spin treated as in VASP. Atoms moved by up to 1.00 Å, so the moduli are of a slightly different structure from the other values'. Our DFT code then relaxed the atoms again under each of six strains, at ±1%. A cell gives no moduli if an atom then moves by over 0.15 Å. One k-point is coarse for a metal, so a finer mesh could move the moduli either way. The moduli are Voigt's averages, an upper bound. Neighbours are counted within the mean of their solid-angle shells (but within 0.4 Å of the sum of their covalent radii for a pair with N), and their means are over the atoms. The mean bond length averages each kind of bond's median. The formation energy is from the elements' crystals and molecules, whose runs had their own cutoff and k-meshes, with no correction.", "check_against_measurements": {"summary": "Against measurements on amorphous metals, this method's mean error, and its root-mean-square error in a change, were: density 3% high and 9% (31 cases); Young's modulus 9% low and 17% (58 cases, and 2 with no value). Over amorphous materials of all sorts, they were 1% high and 2% for 50 bond lengths, and 1% high and 13% for 53 coordination numbers. No formation energy or thermal conductivity was compared. Magnetisations were compared almost only for alloys rich in Fe, Co and Ni. The spins start parallel, so a dilute alloy can keep a moment here and really be no ferromagnet, as Co₄₅Y₅₅ did, with 0.12 T. Moduli for which DFT relaxed the atoms under strain, as here, weren't compared with measurements. In those that were, a learned potential proposed how the atoms shift, which relaxes them less fully, and so gives stiffer values. So this record's method is probably further below measured moduli, on average, than that comparison shows.", "properties": {"density": {"bar": "missed, with an error in a change of 9%, against a bar of 5.5% and 80% for predicting no change", "least_change_taken_as_resolved": "10%"}, "Young's modulus": {"bar": "unchecked", "least_change_taken_as_resolved": "22%"}}}, "atoms_in_the_cell": {"N": 16, "Ti": 65, "Zn": 16}, "density_g_per_cm3": 5.163, "youngs_modulus_gpa": 124.79, "mean_coordination": 11.402, "mean_bond_length_angstrom": 2.745, "formation_energy_ev_per_atom": -0.598, "bulk_modulus_gpa": 125.362, "shear_modulus_gpa": 46.77, "failures": [], "structure_from_the_learned_potential": {"cubic_cell_side_angstrom": 11.218, "positions_angstrom": {"N": [[3.809, 0.725, 4.531], [4.688, 3.181, 4.771], [3.664, 9.726, 9.248], [0.176, 10.934, 8.201], [9.568, 1.228, 10.172], [7.571, 2.447, 2.223], [5.506, 7.68, 9.344], [9.537, 9.215, 9.806], [7.397, 4.758, 10.212], [8.785, 5.418, 6.542], [1.182, 3.495, 0.318], [5.213, 10.679, 6.815], [1.051, 1.74, 5.071], [10.228, 3.394, 4.826], [1.315, 1.046, 10.586], [8.782, 6.933, 4.23]], "Ti": [[5.486, 4.074, 6.322], [9.835, 9.693, 7.82], [6.96, 10.768, 7.965], [6.329, 3.42, 3.604], [0.874, 9.359, 4.981], [3.513, 10.313, 5.688], [5.105, 10.761, 3.364], [8.635, 6.118, 2.321], [9.12, 1.586, 1.009], [9.388, 10.105, 5.028], [0.146, 2.937, 6.482], [5.474, 1.218, 5.614], [7.502, 4.041, 0.921], [6.089, 6.379, 10.749], [1.781, 5.188, 6.206], [3.406, 6.578, 1.56], [0.915, 1.644, 1.363], [6.539, 9.7, 5.585], [4.663, 8.618, 1.376], [3.913, 2.294, 3.109], [3.888, 5.068, 4.233], [3.536, 7.856, 10.143], [1.432, 8.265, 0.491], [8.415, 2.969, 9.797], [10.542, 3.948, 1.145], [9.174, 5.725, 10.569], [0.07, 6.271, 1.892], [5.98, 1.702, 1.202], [4.844, 8.885, 7.833], [11.16, 2.593, 10.169], [5.703, 3.725, 9.936], [1.966, 0.542, 3.763], [5.566, 9.673, 10.309], [7.646, 8.208, 9.06], [8.616, 7.53, 6.245], [0.966, 3.559, 3.971], [7.476, 5.269, 8.161], [2.908, 2.46, 10.77], [10.295, 5.157, 7.973], [10.307, 8.026, 3.492], [1.791, 9.496, 8.19], [1.734, 6.825, 3.944], [10.43, 1.32, 4.096], [9.83, 8.432, 0.494], [7.419, 8.379, 3.547], [8.553, 3.414, 6.063], [10.863, 7.698, 9.347], [0.951, 5.426, 10.666], [8.317, 10.787, 10.264], [9.195, 10.372, 2.349], [2.95, 2.379, 5.712], [4.641, 6.053, 8.209], [7.384, 5.581, 4.852], [1.576, 1.19, 8.563], [0.434, 10.124, 2.055], [9.838, 1.171, 8.097], [9.034, 3.455, 3.235], [4.108, 0.257, 8.313], [11.01, 10.821, 10.24], [10.222, 5.462, 4.974], [2.192, 4.367, 1.784], [3.85, 3.096, 8.171], [2.555, 10.631, 10.649], [7.568, 0.837, 3.538], [0.694, 0.16, 6.291]], "Zn": [[6.792, 2.318, 7.793], [7.337, 8.149, 0.838], [8.214, 0.827, 6.073], [3.035, 7.615, 6.224], [5.957, 6.178, 2.439], [2.712, 9.24, 2.948], [4.806, 4.148, 1.312], [0.14, 7.465, 6.628], [1.52, 3.978, 8.501], [5.777, 7.079, 6.096], [3.589, 5.11, 10.433], [3.637, 0.333, 1.431], [1.915, 6.608, 8.444], [4.627, 7.991, 4.024], [6.012, 1.145, 9.897], [6.814, 10.469, 1.36]]}}, "structure_relaxed_by_dft": {"cubic_cell_side_angstrom": 11.212, "positions_angstrom": {"N": [[3.723, 0.735, 4.546], [4.667, 3.142, 4.754], [3.754, 9.715, 9.23], [0.226, 10.928, 8.236], [9.548, 1.282, 10.076], [7.529, 2.382, 2.206], [5.536, 7.617, 9.289], [9.603, 9.202, 9.84], [7.369, 4.779, 10.213], [8.726, 5.468, 6.507], [1.085, 3.508, 0.36], [5.194, 10.653, 6.769], [1.051, 1.786, 5.159], [10.226, 3.388, 4.89], [1.293, 1.079, 10.612], [8.8, 6.936, 4.207]], "Ti": [[5.486, 4.028, 6.315], [9.978, 9.6, 7.814], [7.064, 10.634, 7.829], [6.344, 3.305, 3.635], [0.737, 9.412, 4.973], [3.464, 10.276, 5.644], [5.06, 10.821, 3.319], [8.683, 6.097, 2.307], [9.002, 1.594, 0.88], [9.17, 10.113, 5.182], [0.156, 2.983, 6.583], [5.396, 1.188, 5.603], [7.478, 4.016, 0.936], [6.045, 6.341, 10.757], [1.82, 5.16, 6.175], [3.304, 6.485, 1.455], [0.81, 1.652, 1.385], [6.318, 9.649, 5.416], [4.666, 8.731, 1.371], [3.833, 2.297, 3.099], [3.921, 5.05, 4.194], [3.594, 7.879, 10.181], [1.533, 8.29, 0.503], [8.463, 3.071, 9.718], [10.428, 4.039, 1.138], [9.109, 5.793, 10.599], [0.154, 6.341, 1.868], [5.891, 1.585, 1.229], [4.884, 8.844, 7.796], [11.131, 2.636, 10.131], [5.712, 3.696, 9.896], [1.862, 0.581, 3.794], [5.662, 9.643, 10.253], [7.723, 8.162, 9.085], [8.572, 7.552, 6.202], [0.953, 3.553, 4.014], [7.414, 5.318, 8.127], [2.861, 2.469, 10.808], [10.236, 5.318, 8.001], [10.35, 8.059, 3.532], [1.861, 9.471, 8.195], [1.745, 6.731, 3.914], [10.334, 1.298, 4.455], [9.845, 8.51, 0.571], [7.558, 8.448, 3.466], [8.533, 3.457, 6.075], [10.969, 7.755, 9.467], [0.923, 5.434, 10.714], [8.362, 10.762, 10.148], [9.478, 10.517, 2.449], [2.926, 2.434, 5.713], [4.594, 5.993, 8.185], [7.377, 5.561, 4.79], [1.603, 1.211, 8.604], [0.648, 10.04, 1.917], [9.842, 1.128, 8.009], [9.079, 3.311, 3.228], [4.161, 0.274, 8.293], [11.023, 10.868, 10.265], [10.238, 5.452, 4.961], [2.151, 4.277, 1.842], [3.763, 3.136, 8.197], [2.61, 10.659, 10.594], [7.569, 0.726, 3.469], [0.773, 0.192, 6.362]], "Zn": [[6.76, 2.292, 7.81], [7.341, 8.088, 0.772], [8.008, 0.989, 6.002], [3.07, 7.607, 6.17], [5.957, 6.174, 2.397], [2.724, 9.147, 3.104], [4.787, 4.118, 1.315], [0.179, 7.45, 6.645], [1.488, 4.088, 8.559], [5.649, 6.955, 6.004], [3.557, 5.075, 10.4], [3.372, 0.258, 1.554], [1.961, 6.634, 8.449], [4.674, 7.927, 3.936], [6.142, 1.095, 9.871], [7.011, 10.426, 1.348]]}}, "run_times": ["tight r²SCAN relaxation in our DFT code, 5 runs (97 to 103 atoms): 27 to 180 s each on 16 vCPUs (AMD EPYC).", "r²SCAN relaxations in our DFT code at a strain of each sign, 22 runs (97 to 103 atoms): 55 to 270 s each on 16 vCPUs (AMD EPYC, Intel Xeon)."]}